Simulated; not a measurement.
{"formula": "Zr6NiZn2", "space_group": "P-62m", "property": "Bader charges", "method": {"name": "r²SCAN, with Bader's analysis of the density", "program": "our DFT code", "known_error": "In our tests on over 100 crystals, our DFT code's and VASP's mean charges of an element differed by 0.01 e in the median, and by about 0.3 e at most, in perchlorates, where our DFT code's match a calculation with all the electrons."}, "notes": ["A Bader charge is not an oxidation state: in a salt it's usually smaller, and in an alloy it also counts how the atoms share the space.", "Our own script averages the atoms' charges, and gives any maximum of the density on a bond between two like atoms of a non-metal or metalloid to those atoms.", "Electrons between the atoms, as in an electride, count as an atom's unless the density has a maximum there."], "caution": "The crystal's structure or ground state is in some doubt; see the notes after the results.", "structure": {"cell": {"a": 7.877, "c": 3.317}, "sites": [["Zr", "3f", 0.403, 0, 0], ["Zr", "3g", 0.7462, 0, 0.5], ["Ni", "1a", 0, 0, 0], ["Zn", "2d", "1/3", "2/3", 0.5]], "relaxed_in": "r²SCAN", "starting_structure": "a calculated one from the Alexandria database"}, "values": {"mean_charges_e": {"Zr": 0.8, "Ni": -1.96, "Zn": -1.41}, "mean_basin_volumes_Å3": {"Zr": 18.8, "Ni": 20.6, "Zn": 22.3}}, "ground_state": {"method": "r²SCAN", "program": "our DFT code", "energy_above_hull_meV_per_atom": 21, "magnetic_order": "ferromagnetic", "kind_of_order_is_decided_in_this_method": false}, "notes_on_the_results": {"notes": ["The remaining notes are on the crystal's structure and ground state.", "The magnetic order is undecided, since the lowest states are too close to rank with confidence. DFT often gives a metal weak moments that the real one lacks, so this one's may not be real."]}, "run_times": {"this_property": ["Our DFT code, r²SCAN single point with Bader charges (9 atoms, 735 k-points, spin-polarised): 46 s on 16 vCPUs (AMD EPYC)."]}}